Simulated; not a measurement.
{"formula": "K3BrF2", "space_group": "Immm", "property": "band gap", "method": {"name": "HSE06, without phonons or spin–orbit coupling, but for the values that name the coupling", "program": "dft"}, "values": {"band_gap_eV": 6.03, "gap_type": "direct", "valence_top_at": "Γ", "conduction_bottom_at": "Γ", "least_direct_gap_eV": 6.03, "band_gap_with_spin_orbit_eV": 5.96}, "structure": {"cell": {"a": 4.262, "b": 5.201, "c": 13.304}, "sites": [["K", "2a", 0, 0, 0], ["K", "4j", 0.5, 0, 0.2976], ["Br", "2c", 0.5, 0.5, 0], ["F", "4i", 0, 0, 0.1902]], "relaxed_in": "r²SCAN+rVV10", "starting_structure": "a calculated one from the Alexandria database"}, "ground_state": {"method": "r²SCAN+rVV10", "program": "dft", "energy_above_hull_meV_per_atom": 27, "band_gap_eV": 5.28, "magnetic_order": "none"}, "notes_on_the_results": {"notes": ["The gap with spin–orbit coupling is HSE06's, less the 0.07 eV that the coupling takes from the gap in r²SCAN on this structure."], "on_the_method": {"known_error": "In our tests on 19 halides to which it gave over 6 eV, HSE06 was 2 eV narrower than the measured gap on average."}}, "run_times": {"this_property": ["HSE06 single point with band energies (6 atoms, 48 k-points, bands at 2 k-points): 7 s on 16 vCPUs (Intel Xeon).", "r²SCAN single point, 2 runs (6 atoms): 10 s (72 k-points) and 10 s (240 k-points) on 4 vCPUs (Intel Xeon).", "r²SCAN single point with band energies, 2 runs (6 atoms, 72 k-points): 5 s (bands at 4 k-points) and 11 s (bands at 95 k-points) on 4 vCPUs (Intel Xeon).", "r²SCAN+SOC single point with band energies (6 atoms, 72 k-points, with a search for the band edges over many further k-points): 8 s on 16 vCPUs (Intel Xeon).", "Together these used 6.4 vCPU-minutes.", "Of these, the runs added for a study of the band edges with spin–orbit coupling (methods run: r²SCAN, r²SCAN+SOC) used 4.5 vCPU-minutes.", "A calculation may also rest on runs that weren't added for it."]}}